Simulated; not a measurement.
{"formula": "Pb2Cu2Cl7", "space_group": "C2/m", "property": "Bader charges", "method": {"name": "r²SCAN+U+rVV10 (U = 3 eV on Cu), with Bader's analysis of the density", "program": "our DFT code", "known_error": "In our tests on over 100 crystals, our DFT code's and VASP's mean charges of an element differed by 0.01 e in the median, and by about 0.3 e at most, in perchlorates, where our DFT code's match a calculation with all the electrons."}, "notes": ["Sites are numbered by element in the order of the structure's list, and are given only where an element's atoms differ by 0.05 e or more.", "A Bader charge is not an oxidation state: in a salt it's usually smaller, and in an alloy it also counts how the atoms share the space.", "Our own script averages the atoms' charges, and gives any maximum of the density on a bond between two like atoms of a non-metal or metalloid to those atoms.", "The values leave out spin–orbit coupling.", "The remaining notes are on the crystal's structure and ground state.", "In our tests on five chlorides and bromides, the gap in r²SCAN with a U was up to 1.5 eV too narrow.", "r²SCAN+U+rVV10 can choose the wrong magnetic order, or give one to a crystal that really has none.", "Where Cu is beyond divalent, the gap and the moments can be false: r²SCAN with a U gave both to LaCuO₃, whose films are paramagnetic metals (Wang et al., arXiv:2504.07369, 2025)."], "structure": {"cell": {"a": 8.942, "b": 10.52, "c": 6.463, "beta": 98.74}, "sites": [["Pb", "4g", 0, 0.2815, 0], ["Cu", "4i", 0.2431, 0, 0.4477], ["Cl", "2c", 0, 0, 0.5], ["Cl", "4i", 0.371, 0, 0.783], ["Cl", "8j", 0.2235, 0.3191, 0.7344]], "relaxed_in": "r²SCAN+U+rVV10 (U = 3 eV on Cu)", "starting_structure": "a calculated one from the Alexandria database"}, "values": {"mean_charges_e": {"Pb": 1.36, "Cu": 0.85, "Cl": -0.63}, "charges_of_unlike_sites_e": {"Cl1": -0.58, "Cl2": -0.63, "Cl3": -0.65}, "mean_basin_volumes_Å3": {"Pb": 25.9, "Cu": 13.4, "Cl": 30.5}}, "ground_state": {"method": "r²SCAN+U+rVV10", "program": "our DFT code", "energy_above_hull_meV_per_atom": 97, "magnetic_order": "antiferromagnetic"}, "notes_on_the_results": {"notes": ["The basins leave out 3% of the cell, where the density is under 0.001 electrons per bohr³."]}, "run_times": {"this_property": ["Our DFT code, r²SCAN+U+rVV10 single point with Bader charges (22 atoms, 72 k-points, spin-polarised): 63 s on 16 vCPUs (Intel Xeon)."]}}